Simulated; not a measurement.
{"formula": "Pt(NH3)2(NO2)2", "space_group": "C2/m", "property": "orbital make-up of the electronic states", "method": {"name": "r²SCAN+rVV10, with Löwdin's projections of the states", "program": "our DFT code", "known_error": "In our tests on 61 crystals, our DFT code and VASP agreed within 0.05 eV on a centre and 1 point on a share nine times in ten, but another choice of orbitals often changes a share by 10 to 60% of itself, and typically moves a centre by 0.1 eV, or by 0.3 for an early metal's d and 0.7 for a metal's p."}, "notes": ["Our DFT code projects the states on free atoms' orbitals, made orthogonal by Löwdin's method, and our own script averages over energy, so counts and shares are approximate.", "A shell's centre is the mean energy of the middle 80% of its filled states, over all its element's atoms, and its marks are the means around their 10% and 90% points. Its count includes its share of the bonds, so a formally empty shell has one too.", "What a shell has below the lowest energy that is counted, as in the 2s bands of N, O and F, is left out, so its count can be short.", "Energies are from the valence-band top, and states are counted down to −12 eV. A shell may have gaps between its marks, so its centre is a mean and needn't be a level. Weight in a distant band can pull a mark far out, and the centre too.", "The shares of the highest filled and the lowest empty state are means over any states that are degenerate with them. Those within 0.3 eV can differ, since a flatter band nearby can outweigh that state.", "The rest of the states lies in shells that aren't named, such as most elements' outer s, or in no orbital, as between the atoms. Most metals' empty p shells aren't projected on, so their neighbours' counts and shares take in part of that weight.", "These states are calculated without spin–orbit coupling, which would split Pt 5d.", "The remaining notes are on the crystal's structure and ground state.", "In a crystal of molecules, the gap in r²SCAN+rVV10 was typically 35 to 45% narrower than by G₀W₀ in our tests.", "With spin–orbit coupling a gap in r²SCAN+rVV10 is usually too narrow, so it needn't be nearer the real one than the gap without."], "structure": {"cell": {"a": 7.4, "b": 8.929, "c": 4.288, "beta": 96.98}, "sites": [["Pt", "2a", 0, 0, 0], ["O", "8j", 0.0987, 0.2949, 0.2039], ["N", "4g", 0, 0.2247, 0], ["N", "4i", 0.2493, 0, 0.2644], ["H", "4i", 0.3504, 0, 0.1223], ["H", "8j", 0.2333, 0.4072, 0.597]], "relaxed_in": "r²SCAN+rVV10", "starting_structure": "a calculated one from the Materials Project"}, "values": {"filled_shells": {"Pt 5d": {"electrons_per_atom": 8.5, "centre_eV": -1.39, "lower_mark_eV": -5.8, "upper_mark_eV": -0.4}, "O 2p": {"electrons_per_atom": 4.5, "centre_eV": -3.39, "lower_mark_eV": -8.2, "upper_mark_eV": -0.5}, "N 2p": {"electrons_per_atom": 3.4, "centre_eV": -6.41, "lower_mark_eV": -8.4, "upper_mark_eV": -2.8}, "H 1s": {"electrons_per_atom": 0.4, "centre_eV": -6.86, "lower_mark_eV": -8.0, "upper_mark_eV": -4.0}}, "shares_within_0.3_eV_of_the_valence_band_top_percent": {"O 2p": 40, "Pt 5d": 35, "N 2p": 9, "the rest": 15}, "shares_within_0.3_eV_of_the_conduction_band_bottom_percent": {"O 2p": 50, "N 2p": 41, "H 1s": 1, "Pt 5d": 1, "the rest": 7}, "shares_of_the_highest_filled_state_percent": {"Pt 5d": 68, "O 2p": 9, "N 2p": 4, "the rest": 19}, "shares_of_the_lowest_empty_state_percent": {"O 2p": 50, "N 2p": 41, "the rest": 8}}, "ground_state": {"method": "r²SCAN+rVV10", "program": "our DFT code", "energy_above_hull_meV_per_atom": 278, "magnetic_order": "none"}, "notes_on_the_results": {"notes": ["The remaining notes are on the crystal's structure and ground state.", "The crystal's relaxation began in space group C2 with 15 atoms in the primitive cell, and ended within 0.03 Å of the higher symmetry of space group C2/m."]}, "run_times": {"this_property": ["Our DFT code, r²SCAN+rVV10 single point with density of states (15 atoms, 150 k-points, 1,300-point k-mesh for the density of states): 40 s on 16 vCPUs (Intel Xeon)."]}}